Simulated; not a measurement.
{"formula": "Tl2Dy2NpS6", "space_group": "C2/m", "property": "relaxed structure and formation energy", "method": {"name": "r²SCAN+rVV10", "program": "our DFT code", "known_error": "On compounds of Pa to Cm in our tests, with or without rVV10, it missed over 50 measured formation enthalpies by 0.07 to 0.08 eV per atom and 147 volumes by 2.2% on average."}, "notes": ["A learned potential took the relaxation's first steps, and DFT finished it. No distortion of lower symmetry was looked for, except any that an order of spins or orbitals brings, so the crystal may be unstable against one.", "The values with spin–orbit coupling rest on a further run, with no atom moved and the spins started along c. All the others leave it out. With Pa to Cm we haven't tested the coupling's effect on the formation energy against measurement, and it can differ much between functionals and between programs.", "The hull is built from a list of measured and predicted phases of these elements, in the same method. Most of those were relaxed by a learned potential and then loosely by DFT, which in a few left the potential's cell as it was.", "A label such as S1 counts that element's sites, in the structure's order.", "Our list of phases has no other structure of this formula, so none was compared.", "Dy is calculated as trivalent, with its 4f electrons held in the core, so their moment and levels are left out. Its PAW file is pslibrary's, regenerated with an added f projector that was set by agreement with VASP.", "Holding 4f in the core leaves false steps in formation energy from one lanthanide to the next. The energy above the hull mostly cancels these steps. A frozen 4f shell overstates the lanthanides' contraction. In our r²SCAN tests against measured cells, insulators' volumes were typically 2% too large with Pr or Nd and 1 to 2% too small with Dy to Tm, against 0.5% too large with Y, La or Lu.", "A partly filled 5f shell has several states in r²SCAN, and a calculation can end in one that is up to 0.1 eV per atom above the lowest, with another gap and another ranking of the magnetic orders.", "The moments on neptunium are the spins alone, without the orbital moment, which opposes the spin and is usually as large or larger. The real moments on neptunium, and their order, may be quite different, or they may vanish.", "Neptunium has no stable isotope, so this crystal is radioactive.", "In our tests on compounds of Th, Pa and U, spin–orbit coupling's change in the formation energy was up to 0.08 eV per atom more positive in VASP than in our DFT code.", "Its values with spin–orbit coupling are our DFT code's without it, plus the changes that VASP finds in r²SCAN, since our DFT code can't add it with our PAW files that hold 4f electrons in the core.", "r²SCAN+rVV10 can choose the wrong magnetic order, or give one to a crystal that really has none."], "structure": {"cell": {"a": 6.887, "b": 11.937, "c": 7.805, "beta": 107.4}, "sites": [["Tl", "4g", 0, 0.1688, 0], ["Dy", "4h", 0, 0.3335, 0.5], ["Np", "2c", 0, 0, 0.5], ["S", "4i", 0.2607, 0, 0.3021], ["S", "8j", 0.2302, 0.1651, 0.6968]], "relaxed_in": "r²SCAN+rVV10", "before_relaxation": {"source": "a calculated one from the Alexandria database", "space_group": "C2/m", "cell": {"a": 6.941, "b": 12.022, "c": 7.925, "beta": 107.29}, "sites": [["Tl", "4g", 0, 0.1688, 0], ["Dy", "4h", 0, 0.3333, 0.5], ["Np", "2c", 0, 0, 0.5], ["S", "4i", 0.2593, 0, 0.3058], ["S", "8j", 0.2282, 0.1647, 0.6934]]}}, "values": {"formation_energy_eV_per_atom": -1.744, "energy_above_hull_meV_per_atom": 26, "band_gap_eV": 1.37, "gap_is_direct": false, "least_direct_gap_eV": 1.39, "density_g_per_cm3": 6.31, "volume_Å3_per_atom": 27.83, "magnetic_order_without_4f_moments": "antiferromagnetic", "kind_of_order_is_decided_in_this_method": true, "net_moment_without_4f_moments_μB_per_formula_unit": 0.0, "formation_energy_with_spin_orbit_eV_per_atom": -1.715, "band_gap_with_spin_orbit_eV": 1.31, "dimensions_of_bonding": 3, "is_polar": false, "nearest_neighbours_Å": {"Np–S": 2.7, "Dy–S": 2.73, "Tl–S": 3.21}, "neighbours": {"Tl": "6 S (2 at 3.21 and 4 at 3.22 Å) [TlS₆ octahedron, angles 75 to 104°]", "Dy": "6 S (2 at 2.73 and 4 at 2.74 Å) [DyS₆ octahedron, angles 85 to 94°]", "Np": "6 S at 2.70 Å [NpS₆ octahedron, angles 86 to 94°]", "S1": "1 Np at 2.70 Å, 2 Dy at 2.74 Å and 2 Tl at 3.21 Å", "S2": "1 Np at 2.70 Å, 2 Dy at 2.73 and 2.74 Å and 2 Tl at 3.22 Å"}, "shortest_distances_of_other_pairs_Å": {"Tl–Tl": 3.95, "Dy–Dy": 3.98, "Dy–Np": 3.98}, "lowest_mixture_of_other_formulas": [{"formula": "TlDyS2", "space_group": "R-3m", "share_of_atoms": 0.727, "formation_energy_eV_per_atom": -1.739, "structure_is_from": "the Materials Project"}, {"formula": "Np3S5", "space_group": "Pnma", "share_of_atoms": 0.182, "formation_energy_eV_per_atom": -2.07, "structure_is_from": "the Materials Project"}, {"formula": "NpS3", "space_group": "P2_1/m", "share_of_atoms": 0.091, "formation_energy_eV_per_atom": -1.421, "structure_is_by_analogy": true}], "energy_above_that_mixture_meV_per_atom": 26}, "notes_on_the_results": {"notes": ["Through its 6 S, Tl shares edges with 3 Tl, 4 Dy and 2 Np, and corners with 4 Dy and 2 Np. Through its 6 S, Dy shares edges with 4 Tl, 3 Dy and 3 Np, and corners with 4 Tl. Through its 6 S, Np shares edges with 4 Tl and 6 Dy, and corners with 4 Tl.", "The formation energy is relative to hcp Tl, hcp Dy (taken without spin, though weak 5d moments would lower that metal by about 20 meV per atom in r²SCAN with 4f frozen), α-Np and orthorhombic S₈.", "Its gap is called direct or indirect in the zone of the magnetic cell, which is twice as large as the crystal's primitive cell and folds its bands. r²SCAN puts the filled 5f levels of neptunium too high and the empty ones too low, so the real gap may be much wider than r²SCAN's.", "In VASP's r²SCAN, the gap with spin–orbit coupling is 1.21 eV, against 1.28 eV without it."]}, "run_times": {"relaxation_and_ground_state": ["The learned potential PET-OMat, first guess at the structure, which DFT may not use (11 atoms): 8 s on 4 vCPUs (AMD EPYC).", "Our DFT code, r²SCAN+rVV10 single point, 7 runs (11 atoms): from 27 s (32 k-points, light settings) to 85 s (32 k-points, spin-polarised) on 4 vCPUs (Intel Xeon), summing to 5.6 min.", "Our DFT code, r²SCAN+rVV10 single point, 5 runs (22 atoms, spin-polarised, light settings): from 24 s (21 k-points) to 1.8 min (18 k-points) on 16 vCPUs (Intel Xeon), summing to 5.0 min.", "Our DFT code, r²SCAN+rVV10 relaxation, 4 runs (spin-polarised): from 85 s (11 atoms, 160 k-points, 2 steps) to 6.1 min (22 atoms, 80 k-points, 2 steps) on 16 vCPUs (Intel Xeon), summing to 14 min.", "Our DFT code, r²SCAN+rVV10 single point with band energies, 3 runs (22 atoms, 80 k-points, spin-polarised): from 7.1 min (bands at 15 k-points) to 14 min (bands at 96 k-points) on 16 vCPUs (Intel Xeon), summing to 30 min."]}}